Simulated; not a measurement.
{"formula": "MnSb2O4", "space_group": "P4_2/mbc", "property": "electric field gradients and quadrupole couplings", "method": {"name": "r²SCAN+U (U = 1.7 eV on Mn)", "program": "dft", "known_error": "In our tests on 74 crystals, none a known magnet or with a U, 83 quadrupole couplings lay typically 10% from the measured ones, but small ones can be far off, and in four salts with nearly degenerate d orbitals Fe's Mössbauer splittings were mostly 1.6 to 3 times too large."}, "notes": ["The gradients are for atoms at rest. Vzz is the tensor's principal value of largest size. A coupling is the size of eQVzz/h, for the isotope's tabulated quadrupole moment Q (Stone, IAEA, INDC(NDS)-0833, 2021). A site's number counts its element's sites in the structure's order.", "Spin–orbit coupling is left out, which can move the gradients at and beside Sb. In our tests it moved some heavy elements' by next to nothing, and Bi's in Bi₂Se₃ by over half.", "The gradients are those of the magnetic state, whose order, uneven filling of the orbitals or slight distortion can give a site a gradient or an asymmetry that the structure's symmetry forbids. Where it makes a site's atoms differ, the largest is given. An NQR line leaves out the hyperfine field of that order, which would split it.", "The remaining notes are on the crystal's structure and ground state.", "In our tests on oxides of divalent Mn or Ni, the gap in r²SCAN with a U was mostly too narrow, by up to 1.8 eV.", "r²SCAN+U can choose the wrong magnetic order, or give one to a crystal that really has none."], "values": {"sites": {"Mn": {"Vzz_1e21_V_per_m2": 3.47, "asymmetry": 0.5, "isotope": "55Mn", "quadrupole_coupling_size_MHz": 27.7, "highest_NQR_line_MHz": 7.96}, "Sb": {"Vzz_1e21_V_per_m2": -38.1, "asymmetry": 0.09, "Vzz_axis": "at right angles to c", "isotope": "121Sb", "quadrupole_coupling_size_MHz": 501, "highest_NQR_line_MHz": 150}, "O1": {"Vzz_1e21_V_per_m2": 9.1, "asymmetry": 0.73, "isotope": "17O", "quadrupole_coupling_size_MHz": 5.63, "highest_NQR_line_MHz": 1.56}, "O2": {"Vzz_1e21_V_per_m2": 7.37, "asymmetry": 0.01, "isotope": "17O", "quadrupole_coupling_size_MHz": 4.56, "highest_NQR_line_MHz": 1.37}}}, "structure": {"cell": {"a": 8.763, "c": 6.007}, "sites": [["Mn", "4d", 0, 0.5, 0.25], ["Sb", "8h", 0.1676, 0.18, 0], ["O", "8g", 0.18, 0.68, 0.25], ["O", "8h", 0.1438, 0.3999, 0]], "relaxed_in": "r²SCAN+U (U = 1.7 eV on Mn)", "starting_structure": "a calculated one from the Materials Project"}, "ground_state": {"method": "r²SCAN+U", "program": "dft", "energy_above_hull_meV_per_atom": 0, "magnetic_order": "antiferromagnetic"}, "notes_on_the_results": {"notes": ["Among the atoms of Sb, Vzz lies along 4 different directions.", "By Löwdin's projections, Sb's p orbital along the axis of Vzz holds 0.88 electrons, and the two across it 0.54 each on average. These counts move charge from anions to cations, so they compare only between sites with like neighbours, and to about 0.03 electron. In our tests such counts followed large changes of a gradient, but not always those of about 10%."]}, "run_times": {"this_property": ["r²SCAN+U single point with electric field gradients (28 atoms, 90 k-points, spin-polarised): 43 s on 16 vCPUs (AMD EPYC).", "r²SCAN+U single point (28 atoms, 90 k-points, spin-polarised): 53 s on 16 vCPUs (AMD EPYC).", "Together these used 26 vCPU-minutes."]}}